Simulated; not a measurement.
{"material": "amorphous Si₆₀Al₄₀ oxide", "nominal_atomic_percent": {"Al": 14.29, "O": 64.29, "Si": 21.43}, "how_its_cells_were_made": "The learned potential PET-MAD-S 1.6 cooled 6 melts of about 98 atoms (starting temperature 3700 to 4400 K) at 82 to 97 K/ps, with its pressure corrected to DFT's, to 45% of their starting temperature, and then to 300 K in a few ps. VASP, in r²SCAN+rVV10 without spin, then relaxed each glass's atoms and volume at 0 K. Springs kept the hot anions from pairing. So fast a quench leaves more disorder than a real glass has, and the composition may really crystallise or unmix.", "cells": 6, "density": {"method": "The volume that VASP's r²SCAN+rVV10 gave after the learned potential's quench.", "known_error": "It was 4% from the measured density (root mean square) in 45 oxide glasses and dense films.", "g_per_cm3": 2.42}, "thermal_conductivity": {"method": "Calculated by the harmonic theory of Allen and Feldman, in r²SCAN+rVV10 without spin, by our plane-wave PAW DFT code. That relaxed each cell's atoms again at its volume, to 0.003 eV/Å, and found its force constants by perturbation theory, at 500 eV and Γ. They were interpolated to 4×4×4 wavevectors, with the long-ranged forces of the Born charges. A mode's diffusivity sums its couplings to the others by the heat flux, and we gave that sum's delta function a Gaussian's standard deviation of 1.5 meV, which is four spacings of the lower half of the modes. The modes have Bose–Einstein statistics, and the structure is frozen at every temperature. Anharmonicity, the long free paths of sound waves, any electrons' heat and a film's interfaces are left out.", "known_error": "It usually reads low, and it failed its check on films. For about 55 bulk oxide glasses at room temperature, it gave a median 0.8 of the measured value, and 0.65 to 1.1 for eight in ten. About a quarter of those were measured as diffusivities, which we multiplied by our own heat capacities. For 19 oxide and nitride films the median was 0.8 too, but that range was 0.5 to 1.6, and it predicted the changes between one laboratory's films no better than assuming none. In–Zn and In–Ga–Zn oxides read 0.45 to 0.75, and no oxide of Hf or Zr could be checked. Other temperatures are nearly unchecked, and the cold values can be much lower still, as Si₃N₄'s was at 100 K.", "numerical_tests": "In tests on three to fourteen oxide cells each, other k-points, a higher cutoff or HSE06 moved the value at 300 K by under 2%. Twice the atoms moved Al₂O₃'s by 2%, and SiO₂'s by −1 ± 8%. VASP's force constants, with our own sum, agreed within 3% in two cells.", "cautions": ["Some of these results are doubtful; see the notes after them."], "at_300_k_w_per_m_k": 0.931, "its_standard_error_over_the_cells": 0.03, "by_cell_at_300_k_w_per_m_k": {"1": 0.868, "2": 0.972, "3": 0.869, "4": 0.9, "5": 0.934, "6": 1.04}, "thermal_diffusivity_at_300_k_mm2_per_s": 0.509, "by_temperature_w_per_m_k": {"100 K": 0.435, "150 K": 0.623, "200 K": 0.758, "250 K": 0.857, "300 K": 0.931, "400 K": 1.03, "500 K": 1.09, "600 K": 1.14}, "notes_on_the_results": {"cautions": ["In cell 5, some interpolated modes away from Γ are imaginary, and are left out."]}}, "minimum_thermal_conductivity": {"method": "Cahill and Pohl's formula, for comparison, with the speeds of sound from Voigt's averages of VASP's r²SCAN+rVV10 elastic constants. For those a learned potential proposed how the ions follow a strain.", "known_error": "For about 75 oxides and nitrides, the value at 300 K was a median 1.0 times the measured one, and 0.7 to 1.6 for eight in ten. Such cells' Young's moduli average about a fifth under the measured ones, so the speeds are probably a tenth low.", "longitudinal_and_transverse_speeds_km_per_s": [6.08, 3.62], "at_300_k_w_per_m_k": 1.1, "at_high_temperature_w_per_m_k": 1.3}, "thermodynamics": {"method": "Our harmonic sums over the same r²SCAN+rVV10 modes of our DFT code, at constant volume.", "known_error": "They weren't checked against measurements. They leave out anharmonicity, expansion, the glass transition and the configurational entropy.", "heat_capacity_j_per_g_k": {"100 K": 0.26, "150 K": 0.418, "200 K": 0.552, "250 K": 0.663, "300 K": 0.756, "400 K": 0.894, "500 K": 0.986, "600 K": 1.05}, "vibrational_entropy_at_300_k_j_per_k_and_mole_of_atoms": 14.1, "zero_point_energy_mev_per_atom": 99.5}, "vibrations": {"method": "Our sums over the same harmonic r²SCAN+rVV10 modes and Allen–Feldman diffusivities of our DFT code, with the cells pooled. A participation ratio is 1 where all atoms share a mode's energy equally.", "known_error": "They weren't checked against measurements. In four cells of various glasses, VASP's wavenumbers agreed within about 5 cm⁻¹ (root mean square). So small a cell describes the lowest band poorly, and overstates a localised mode's participation ratio.", "columns": ["per cent of the modes", "their mean diffusivity in mm²/s", "per cent of the conductivity at 300 K", "their mean participation ratio at Γ", "per cent of the infrared intensity at Γ, by the Born charges of every cell"], "by_wavenumber_per_cm": {"0 to 100": [5.1, 0.921, 14.9, 0.46, 0.1], "100 to 200": [11.9, 0.722, 26.3, 0.49, 0.7], "200 to 300": [13.0, 0.577, 21.4, 0.48, 2.3], "300 to 400": [13.6, 0.463, 16.2, 0.48, 5.8], "400 to 500": [10.8, 0.347, 8.4, 0.45, 8.9], "500 to 600": [7.2, 0.304, 4.0, 0.36, 6.0], "600 to 700": [7.0, 0.348, 3.7, 0.34, 6.8], "700 to 800": [7.8, 0.263, 2.5, 0.29, 9.1], "800 to 900": [5.7, 0.157, 0.9, 0.19, 9.9], "900 to 1000": [3.4, 0.092, 0.2, 0.09, 10.0], "1000 to 1100": [7.2, 0.181, 0.7, 0.16, 24.2], "1100 to 1200": [5.8, 0.267, 0.6, 0.15, 13.3], "1200 to 1300": [1.5, 0.218, 0.1, 0.08, 2.7]}}, "dielectric_response": {"method": "Perturbation theory in r²SCAN+rVV10 by our DFT code, on a shifted 2×2×2 mesh, with the ions' part from the harmonic modes at Γ. One soft mode can dominate that part in a cell, so these are medians over every cell.", "known_error": "These weren't themselves checked against measurements. In 356 oxide cells both constants were a median 2% above those of a method in VASP, whose static constant erred by about 25% against measured oxides. That one was 1.6 to 1.8 times too high for five of nine films with much La or Zr, and only 0.4 to 0.6 of the four highest measured constants, those of Nb₂O₅, SrTa₂O₆, LaLuO₃ and a bismuth borate.", "electronic_dielectric_constant": 2.3, "static_dielectric_constant": 4.93, "mean_born_charges_e": {"Al": 2.66, "O": -1.64, "Si": 3.14}}, "run_times": ["r²SCAN+rVV10 relaxation, perturbation theory with a field and Allen–Feldman sums in our DFT code, 6 runs (98 atoms): 353 to 407 s each on 16 vCPUs (AMD EPYC)."]}